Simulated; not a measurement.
{"formula": "TlBaFe2Br8", "space_group": "P1", "property": "magnetic ground state among collinear orders", "method": {"name": "r²SCAN+U+rVV10 (U = 2.5 eV on Fe)", "program": "dft", "known_error": "On oxides and halides with a U in our tests, it told rightly whether a magnet has a net moment or is an antiferromagnet in 158 of 184, missed measured ordered moments by 0.3 μB on average, and gave an order to 10 of 11 that really have none. Its competing phases and elements may have used any of our builds. Put on one zero, their energies agreed within 0.13 meV per atom in nine of ten, but about one magnetic run in fifty ended in another state."}, "notes": ["The moments are spins alone, and a site's is that within a sphere whose radius is about 0.4 of its atom's shortest bond.", "A label such as Fe1 counts that element's sites, in the structure's order.", "The values with spin–orbit coupling rest on a further run, with no atom moved and the spins started along c. All the others leave it out.", "In our tests on five chlorides and bromides, the gap in r²SCAN with a U was up to 1.5 eV too narrow.", "With a U, an order of the d orbitals can distort a crystal far more than it really does."], "caution": "Some of these results are doubtful; see the notes after them.", "values": {"magnetic_order": "antiferromagnetic", "kind_of_order_is_decided_in_this_method": true, "net_moment_μB_per_formula_unit": 0.0, "site_moments_μB": {"Fe1": [3.87, -3.87], "Fe2": [3.53, -3.53], "Br2": [0.16, -0.16], "Br6": [0.04, -0.04], "Br1": [0.11, -0.11], "Br4": [0.13, -0.13], "Br8": [0.03, -0.03], "Br7": [0.12, -0.12]}, "with_spin_orbit": {"sizes_of_spin_moments_μB": {"Fe": {"from": 3.53, "to": 3.86}, "Br": {"from": 0.03, "to": 0.16}}}, "without_it_on_the_same_k_points": {"sizes_of_spin_moments_μB": {"Fe": {"from": 3.53, "to": 3.87}, "Br": {"from": 0.03, "to": 0.16}}}, "list_of_orders": [{"order": "the ground state's order (spins opposed in all of the Fe1–Fe2 pairs at 5.97 Å, all at 6.26 Å, all of the Fe1–Fe1 pairs at 6.31 Å and none at 6.53 Å)", "energy_meV_per_magnetic_atom": -2.5}, {"order": "spins opposed in none of the Fe1–Fe2 pairs at 5.97 Å, all at 6.26 Å, all of the Fe1–Fe1 pairs at 6.31 Å and none at 6.53 Å", "energy_meV_per_magnetic_atom": -2.4}, {"order": "spins opposed in all of the Fe1–Fe2 pairs at 5.97 Å, none at 6.26 Å, all of the Fe1–Fe1 pairs at 6.31 Å and none at 6.53 Å", "energy_meV_per_magnetic_atom": -1.9}, {"order": "parallel spins", "energy_meV_per_magnetic_atom": 0}]}, "structure": {"cell": {"a": 6.308, "b": 6.527, "c": 11.121, "alpha": 88.38, "beta": 88.97, "gamma": 65.4}, "sites": [["Tl", "1a", 0, 0, 0], ["Ba", "1a", 0.0184, 0.9825, 0.5324], ["Fe", "1a", 0.31, 0.4681, 0.271], ["Fe", "1a", 0.5535, 0.6957, 0.7788], ["Br", "1a", 0.0671, 0.4704, 0.4387], ["Br", "1a", 0.127, 0.4582, 0.0941], ["Br", "1a", 0.1754, 0.6631, 0.7681], ["Br", "1a", 0.3464, 0.8131, 0.2819], ["Br", "1a", 0.5351, 0.9401, 0.5985], ["Br", "1a", 0.5466, 0.8942, 0.9591], ["Br", "1a", 0.6861, 0.1694, 0.2824], ["Br", "1a", 0.8473, 0.3098, 0.7562]], "relaxed_in": "r²SCAN+U+rVV10 (U = 2.5 eV on Fe)", "starting_structure": "a calculated one from the Alexandria database"}, "ground_state": {"method": "r²SCAN+U+rVV10", "program": "dft", "energy_above_hull_meV_per_atom": 59}, "notes_on_the_results": {"notes": ["By their coarse meshes of k-points, the list's energies can be several meV off.", "The crystal's relaxation began in space group C2/m with 12 atoms in the primitive cell, and didn't keep that symmetry.", "Spins are opposed in all of the Fe1–Fe2 pairs at 5.97 Å and in all at 6.26 Å. The spins form (100) layers 1.4 to 4.3 Å apart, two up and two down.", "This is the lowest state found from 30 collinear starts. The list's distances and energies, per Fe, are from rougher runs with fewer k-points, on one structure close to the final one. With the two compared states relaxed and with the full k-points, this state lies 2.5 meV per Fe below parallel spins. The list leaves out further states.", "Parallel spins end 242 meV per Fe lower from a later start than from their first one, which may come from another structure, other moments or another filling of the orbitals.", "The electrons with a U may settle in several states, and this is the lowest that a search found in this cell. The orbitals with a U have less symmetry than the starting structure, and the atoms were free to follow."]}}